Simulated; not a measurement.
{"formula": "Li3Pu2TiS6", "space_group": "C2/m", "property": "Bader charges", "method": {"name": "r²SCAN, with Bader's analysis of the density", "program": "our DFT code", "known_error": "In our tests on over 100 crystals, our DFT code's and VASP's mean charges of an element differed by 0.01 e in the median, and by about 0.3 e at most, in perchlorates, where our DFT code's match a calculation with all the electrons."}, "notes": ["A Bader charge is not an oxidation state: in a salt it's usually smaller, and in an alloy it also counts how the atoms share the space.", "Our own script averages the atoms' charges, and gives any maximum of the density on a bond between two like atoms of a non-metal or metalloid to those atoms.", "The values leave out spin–orbit coupling.", "The remaining notes are on the crystal's structure and ground state.", "A partly filled 5f shell has several states in r²SCAN, and a calculation can end in one that is up to 0.1 eV per atom above the lowest, with another gap and another ranking of the magnetic orders.", "r²SCAN puts the filled 5f levels of plutonium too high and the empty ones too low, so the real gap may be much wider than r²SCAN's.", "r²SCAN can choose the wrong magnetic order, or give one to a crystal that really has none."], "caution": "The crystal's structure or ground state is in some doubt; see the notes after the results.", "structure": {"cell": {"a": 6.654, "b": 11.736, "c": 6.498, "beta": 109.24}, "sites": [["Li", "2a", 0, 0, 0], ["Li", "4g", 0, 0.3534, 0], ["Pu", "4h", 0, 0.1674, 0.5], ["Ti", "2d", 0, 0.5, 0.5], ["S", "4i", 0.2646, 0, 0.7423], ["S", "8j", 0.2301, 0.3475, 0.7454]], "relaxed_in": "r²SCAN", "starting_structure": "a calculated one from the Alexandria database"}, "values": {"mean_charges_e": {"Li": 0.91, "Pu": 1.78, "Ti": 1.73, "S": -1.34}, "mean_basin_volumes_Å3": {"Li": 3.9, "Pu": 19.9, "Ti": 10.2, "S": 29.6}}, "ground_state": {"method": "r²SCAN", "program": "our DFT code", "energy_above_hull_meV_per_atom": 38, "magnetic_order": "ferromagnetic", "kind_of_order_is_decided_in_this_method": false}, "notes_on_the_results": {"notes": ["The remaining notes are on the crystal's structure and ground state.", "The ground state's moments on plutonium are the spins alone, without the orbital moments that spin–orbit coupling brings. The real moments on plutonium, and their order, may be quite different, or they may vanish.", "The magnetic order is undecided, since an order that lay near or below parallel spins in rougher runs has no final run on this structure.", "A distortion to a lower symmetry strains the crystal by up to 1.2% and shifts atoms by up to 0.07 Å, which is averaged out in the structure that is given.", "A further run with spin–orbit coupling ended with markedly other moments than the ground state's, which may or may not be the coupling's doing."]}, "run_times": {"this_property": ["Our DFT code, r²SCAN single point with Bader charges, with its SCF unconverged (48 atoms, 128 k-points, spin-polarised): 65 min on 16 vCPUs (Intel Xeon).", "Our DFT code, r²SCAN single point with Bader charges (48 atoms, 128 k-points, spin-polarised): 99 min on 32 vCPUs (Intel Xeon).", "Together these used 70 vCPU-hours."]}}